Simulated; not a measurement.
{"subject": "a clean grain boundary", "material": "Al (fcc)", "boundary": "Σ11 (995)/(-3 -3 13)[1-10] asymmetric tilt boundary", "method": "Plane-wave PAW DFT in our DFT code, at 0 K, without vibrations or spin–orbit coupling. The cell is a periodic bicrystal of 109 atoms, with two equivalent boundaries about 16 Å apart. r²SCAN relaxed its atoms (to 0.01 eV/Å, from a shaken start in place of the program's test for saddles) and its third vector, with the other two held at r²SCAN's bulk lattice. The boundary's energy is the bicrystal's excess over the perfect crystal, on the same k-points in the plane. The work of separation is the energy to part one boundary into two faces in the same repeat, so it has no plastic work and no larger reconstruction. The faces are as the cut leaves them, and may keep part of the boundary. r²SCAN relaxed the faces on a coarser mesh, and their energy is on the bicrystal's. The values in PBEsol and RPBE are single points on r²SCAN's structures, scaled evenly to each method's own bulk volume. The bicrystal's mesh has 64 k-points, a Gaussian smearing of 0.15 eV is extrapolated to none, and the smooth cutoff's middle is 450 eV in r²SCAN, 450 eV in PBEsol and 450 eV in RPBE. The search for lower electronic states was on for these energies.", "search": "Potentials only proposed the structures. 6,703 trials, many with annealing, varied the grains' slide and the boundary's number of atoms, in repeats of up to 2 coincidence cells. Most ran on the learned potential NEP89, and the learned potential PET-MAD ranked the best. The first two searches, which were independent, ended on the same energy. r²SCAN relaxed 5 candidates, and this is the lowest that ended soundly, or the simplest within 0.003 J/m² plus 0.7% of it. The cut is the weakest that the potential found among 71 flat and wavy ones, with the two weakest compared in r²SCAN.", "lab_check": "This sort missed its lab check, of clean boundaries in metals. The median of three of our higher-energy boundaries stood for a polycrystal. The energies were measured hot, and ours are at 0 K. Works of separation are unchecked.", "our_tests": "These are of samples from all our crystals. Of 62 boundaries searched again, about three times as long and from other seeds, 4 fell by 3 to 5% in energy and no other by over 1%. In 30, grains 1.7 times as thick changed the energy by 1.3% on average (at most 6.5%), and the excess volume by 0.03 Å (10% of its mean). Relaxing 13 again, with no symmetry and the program's own tolerances and test for saddles, left 12 within 0.5%, while one grain of the other transformed. On six, VASP's r²SCAN was within 3% of our DFT code's in the work of separation, and in the energy within 4%, or 0.003 J/m² for a twin of 0.02.", "doubts": ["Some of these results are doubtful; see the notes after them."], "geometry": {"disorientation_deg": 50.5, "lower_grain's_directions": {"x": "[1-10]", "y": "[5 5 -18]"}, "r²SCAN_lattice_constants_A": [3.995, 3.995, 3.995], "in_series": ["the misorientation of the (113) twin, on other planes through [1-10], at 43.3° (the plane's inclination to (113))"]}, "boundary_energy_J_m2": {"r²SCAN": 0.513, "PBEsol": 0.435, "RPBE": 0.384}, "work_of_separation_J_m2": {"r²SCAN": 1.67, "PBEsol": 1.83, "RPBE": 1.38}, "agreement": "The methods agree on the sign of the boundary's energy, and span 25% of r²SCAN's value. The methods agree on the sign of the work of separation, and span 27% of r²SCAN's value.", "r²SCAN_plain_faces": {"about": "r²SCAN relaxed the perfect crystal's slab, 14 Å thick or more and in its smallest repeat, at the flat cut on this plane that the potential found weakest. Where the grains' planes differ, it's the mean of their two slabs. The work to those faces is the work of that cleaving less the boundary's energy.", "work_of_cleaving_the_perfect_crystal_J_m2": 2.17, "work_of_separation_to_those_faces_J_m2": 1.65}, "r²SCAN_form": {"about": "A bond joins atoms within 3.41 Å. An atom is disturbed if its nearest shells, of twelve or more atoms, lie, as a root mean square, over a tenth of the shortest bond from their places in either grain. A hole's radius is the distance from its middle to the nearest nucleus. Counts are for one boundary.", "excess_volume_A3_per_A2": 0.33, "repeat_in_coincidence_cells": 1, "repeat's_area_A2": 54.6, "the_boundary's_plane_is": "no mirror or glide plane", "disturbed_atoms_per_nm2": 31.2, "net_bonds_missing_per_nm2": 12.8, "bonds_cut_in_separation_per_nm2": 42.2, "shortest_distances_A": {"bicrystal": {"Al–Al": 2.59}, "bulk": {"Al–Al": 2.82}}, "roomiest_hole's_radius_A": {"bicrystal": 2.23, "bulk": 2.0}}, "r²SCAN_sites": {"about": "The 12 most disturbed of the boundary's unlike sites, and then the bulk's.", "columns": ["element", "height_over_the_boundary_A", "in_each_repeat", "bonds", "shortest_bond_A", "mean_bond_A", "voronoi_volume_A3"], "rows": [["Al", 0.54, 1, 11, 2.67, 2.81, 16.4], ["Al", 2.42, 1, 11, 2.82, 2.89, 18.0], ["Al", -1.37, 1, 11, 2.8, 2.87, 17.7], ["Al", -3.14, 1, 10, 2.59, 2.76, 16.3], ["Al", -0.55, 1, 10, 2.59, 2.83, 17.7], ["Al", -1.69, 1, 11, 2.72, 2.83, 16.7], ["Al", 1.74, 1, 11, 2.66, 2.84, 16.9], ["Al", 0.19, 1, 11, 2.74, 2.8, 16.3], ["Al", 0.95, 1, 11, 2.72, 2.81, 16.4], ["Al", -2.21, 1, 13, 2.82, 2.9, 16.6], ["Al", -0.41, 1, 11, 2.66, 2.83, 16.7], ["Al", 2.4, 1, 11, 2.67, 2.75, 15.3], ["Al", "bulk", null, 12, 2.82, 2.82, 15.9]]}, "r²SCAN_other_forms": [{"repeat_in_coincidence_cells": 1, "boundary_energy_J_m2": 0.516, "excess_volume_A3_per_A2": 0.34}], "r²SCAN_structure": {"about": "The relaxed bicrystal, in Cartesian Å. One boundary lies at z = 16.25, and the other at about 1.", "cell": [[2.825, 0.0, 0.0], [-1.412, 19.313, 0.0], [0.0, -3.123, 32.498]], "atoms": ["Al -0.71 16.22 0.20", "Al -0.71 19.24 0.35", "Al 2.12 2.27 0.67", "Al 0.71 11.47 0.70", "Al 0.71 4.59 1.30", "Al 0.71 14.15 1.44", "Al 2.12 7.06 1.69", "Al 0.71 17.70 2.26", "Al 0.71 9.47 2.57", "Al 0.71 0.91 2.86", "Al -0.71 11.95 3.10", "Al 2.12 3.30 3.36", "Al 0.71 5.75 3.86", "Al 0.71 14.21 4.03", "Al -0.71 16.55 4.39", "Al 2.12 8.10 4.52", "Al 2.12 -0.39 4.90", "Al 0.71 10.52 5.17", "Al 0.71 2.00 5.44", "Al -0.71 12.82 5.92", "Al 2.12 4.40 5.95", "Al 0.71 15.24 6.54", "Al 0.71 6.78 6.55", "Al -0.71 17.60 7.00", "Al -0.71 9.15 7.19", "Al 2.12 0.66 7.52", "Al 0.71 11.49 7.93", "Al 0.71 3.05 8.02", "Al -0.71 13.87 8.55", "Al 2.12 5.44 8.59", "Al 0.71 16.26 9.11", "Al 0.71 7.83 9.21", "Al 0.71 -0.66 9.62", "Al -0.71 10.16 9.95", "Al 2.12 1.71 10.13", "Al 0.71 12.54 10.58", "Al 0.71 4.08 10.59", "Al -0.71 14.91 11.19", "Al 2.12 6.49 11.21", "Al 0.71 17.31 11.70", "Al 0.71 8.80 11.97", "Al 0.71 0.39 12.23", "Al -0.71 11.22 12.62", "Al 2.12 2.76 12.75", "Al 0.71 5.10 13.11", "Al 0.71 13.57 13.28", "Al -0.71 16.01 13.78", "Al 2.12 7.37 14.04", "Al 2.12 -0.91 14.28", "Al 0.71 9.84 14.56", "Al 0.71 1.62 14.88", "Al -0.71 12.26 15.44", "Al 0.71 5.16 15.70", "Al 0.71 14.72 15.84", "Al 0.71 7.84 16.44", "Al -0.71 17.04 16.47", "Al 2.12 0.07 16.79", "Al 2.12 3.10 16.93", "Al 0.71 10.51 17.20", "Al 2.12 5.91 17.93", "Al 0.71 13.16 17.99", "Al 0.71 1.37 18.65", "Al 0.71 15.93 18.67", "Al -0.71 8.59 18.73", "Al 0.71 3.98 19.34", "Al -0.71 11.28 19.52", "Al 2.12 -0.72 19.75", "Al 0.71 6.65 20.23", "Al -0.71 14.01 20.28", "Al 2.12 2.03 20.89", "Al 0.71 9.35 21.04", "Al -0.71 16.65 21.17", "Al 2.12 4.69 21.69", "Al 0.71 12.06 21.82", "Al 0.71 0.00 22.18", "Al 2.12 7.37 22.53", "Al 0.71 14.73 22.67", "Al 0.71 2.71 23.18", "Al -0.71 10.08 23.33", "Al 2.12 -1.93 23.61", "Al 0.71 5.39 24.00", "Al -0.71 12.77 24.14", "Al 2.12 0.74 24.58", "Al 0.71 8.10 24.82", "Al -0.71 15.45 25.06", "Al 2.12 3.42 25.49", "Al 0.71 10.80 25.64", "Al 0.71 -1.20 26.03", "Al 2.12 6.11 26.30", "Al 0.71 13.48 26.46", "Al 0.71 1.46 26.96", "Al -0.71 8.82 27.11", "Al 0.71 16.19 27.46", "Al 0.71 4.13 27.82", "Al -0.71 11.51 27.95", "Al 2.12 -0.46 28.47", "Al 0.71 6.85 28.60", "Al -0.71 14.16 28.74", "Al 2.12 2.18 29.35", "Al 0.71 9.54 29.40", "Al 0.71 -2.40 29.88", "Al 2.12 4.91 30.11", "Al 0.71 12.21 30.30", "Al -0.71 7.60 30.91", "Al 0.71 0.26 30.97", "Al 0.71 14.82 30.99", "Al 0.71 3.03 31.64", "Al -0.71 10.28 31.70", "Al 0.71 5.68 32.43"]}, "notes_on_the_results": {"doubts": ["A lower candidate was set aside, since its grains had distorted to their middles or its relaxation hadn't ended."]}, "run_times": ["search for the boundary's low forms, on the learned potential NEP89 (in LAMMPS) and the learned potential PET-MAD, 4 runs: 415 to 1,428 s each on 16 vCPUs (AMD EPYC, Intel Xeon).", "r²SCAN relaxation of the bulk, in our DFT code (1 atoms): 8 s on 16 vCPUs (AMD EPYC).", "r²SCAN relaxation of one form of the boundary, with single points of it and of the perfect crystal, in our DFT code, 5 runs (108 to 109 atoms): 90 to 566 s each on 16 vCPUs (AMD EPYC, Intel Xeon, Intel Xeon 6975P-C).", "r²SCAN single points of the bicrystal and the perfect crystal, in our DFT code, 2 runs (56 to 109 atoms): 431 to 656 s each on 32 vCPUs (AMD EPYC 9755, Intel Xeon).", "search for the weakest cut, on the learned potential PET-MAD (109 atoms): 139 s on 16 vCPUs (AMD EPYC).", "r²SCAN relaxation and single point of the cleaved cell, in our DFT code, 2 runs (109 atoms): 185 to 342 s each on 32 vCPUs (AMD EPYC, AMD EPYC 9755).", "PBEsol relaxation of the bulk, in our DFT code (1 atoms): 8 s on 16 vCPUs (AMD EPYC).", "PBEsol single points of the bicrystal and the perfect crystal, in our DFT code (109 atoms): 760 s on 16 vCPUs (Intel Xeon).", "PBEsol single point of the cleaved cell, in our DFT code (109 atoms): 799 s on 32 vCPUs (Intel Xeon).", "RPBE relaxation of the bulk, in our DFT code (1 atoms): 9 s on 16 vCPUs (AMD EPYC).", "RPBE single points of the bicrystal and the perfect crystal, in our DFT code (109 atoms): 394 s on 16 vCPUs (AMD EPYC).", "RPBE single point of the cleaved cell, in our DFT code (109 atoms): 138 s on 32 vCPUs (AMD EPYC).", "search for the perfect crystal's weakest flat cut, on the learned potential PET-MAD (48 atoms): 28 s on 8 vCPUs (Intel Xeon).", "r²SCAN relaxation and single point of the cleaved cell, in our DFT code, 2 runs (48 atoms): 122 to 179 s each on 16 vCPUs (AMD EPYC, AMD EPYC 9755)."]}